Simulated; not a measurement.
{"formula": "Sc4Mg3Bi", "space_group": "C2/m", "property": "orbital make-up of the electronic states", "method": {"name": "r²SCAN, with Löwdin's projections of the states", "program": "our DFT code", "known_error": "In our tests on 61 crystals, our DFT code and VASP agreed within 0.05 eV on a centre and 1 point on a share nine times in ten, but another choice of orbitals often changes a share by 10 to 60% of itself, and typically moves a centre by 0.1 eV, or by 0.3 for an early metal's d and 0.7 for a metal's p."}, "notes": ["Our DFT code projects the states on free atoms' orbitals, made orthogonal by Löwdin's method, and our own script averages over energy, so counts and shares are approximate.", "A shell's centre is the mean energy of the middle 80% of its filled states, over all its element's atoms, and its marks are the means around their 10% and 90% points. Its count includes its share of the bonds, so a formally empty shell has one too.", "Energies are from the Fermi level, and states are counted down to −17 eV. A shell may have gaps between its marks, so its centre is a mean and needn't be a level. Weight in a distant band can pull a mark far out, and the centre too.", "Densities of states are of both spins, and are converged to about 5%, except beside narrow peaks and in dips. Those at the Fermi level are averaged over about 0.1 eV, so beside a steep edge they take in its tail.", "The rest of the states lies in shells that aren't named, such as most elements' outer s, or in no orbital, as between the atoms. Most metals' empty p shells aren't projected on, so their neighbours' counts and shares take in part of that weight.", "The d shell of Sc is wide enough to take in part of the neighbours' states, so its weight in the filled states and at the Fermi level can be too high.", "These states are calculated without spin–orbit coupling, which would split Bi 6p."], "caution": "The crystal's structure or ground state is in some doubt; see the notes after the results.", "structure": {"cell": {"a": 10.067, "b": 4.541, "c": 9.256, "beta": 117.59}, "sites": [["Sc", "4i", 0.2484, 0, 0.3787], ["Sc", "4i", 0.2498, 0, 0.8703], ["Mg", "2a", 0, 0, 0], ["Mg", "4i", 0.4974, 0, 0.237], ["Bi", "2c", 0, 0, 0.5]], "relaxed_in": "r²SCAN", "starting_structure": "a calculated one from the Alexandria database"}, "values": {"filled_shells": {"Sc 3d": {"electrons_per_atom": 2.1, "centre_eV": -1.06, "lower_mark_eV": -3.2, "upper_mark_eV": -0.2}, "Bi 6s": {"electrons_per_atom": 1.7, "centre_eV": -11.64, "lower_mark_eV": -11.8, "upper_mark_eV": -9.3}, "Bi 6p": {"electrons_per_atom": 4.1, "centre_eV": -3.38, "lower_mark_eV": -4.9, "upper_mark_eV": -1.6}}, "states_at_the_fermi_level_per_eV_per_atom": 0.78, "mean_states_per_eV_per_atom_in_ranges_from_the_fermi_level": {"−1.5 to 0 eV": 0.73, "−0.3 to 0 eV": 0.82, "0 to 0.3 eV": 0.7, "0 to 1.5 eV": 0.88}, "shares_at_the_fermi_level_percent": {"Sc 3d": 75, "Bi 6p": 3, "the rest": 22}, "states_at_the_fermi_level_per_eV_per_atom_of_its_element": {"Sc 3d": 1.17, "Bi 6s": 0.009, "Bi 6p": 0.17}}, "ground_state": {"method": "r²SCAN", "program": "our DFT code", "energy_above_hull_meV_per_atom": 69, "magnetic_order": "antiferromagnetic"}, "notes_on_the_results": {"notes": ["Within 1.5 eV of the Fermi level the density of states, per eV and atom and averaged over about 0.1 eV, is highest (1.20) at +1.10 eV. Within 1.5 eV of the Fermi level it is lowest (0.48) at −1.35 eV.", "The remaining notes are on the crystal's structure and ground state.", "The crystal's relaxation began in space group R-3m with 8 atoms in the primitive cell, and didn't keep that symmetry.", "Only some starts reach its moments, and DFT often gives such a metal moments that the real one lacks, so this one's may not be real.", "Against the structure on which the magnetic orders were first compared, the lowest one's relaxation strains the crystal by up to 21.6% and shifts atoms by up to 0.07 Å."]}, "run_times": {"this_property": ["Our DFT code, r²SCAN single point with density of states (16 atoms, 160 k-points, 960-point k-mesh for the density of states, spin-polarised): 2.4 min on 16 vCPUs (AMD EPYC)."]}}